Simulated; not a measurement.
{"formula": "BaMnRhO6", "space_group": "P312", "property": "band gap and magnetic moments under pressure", "method": {"name": "r²SCAN, from cells of slightly less and more volume with the shape and atoms relaxed, at 0 K", "program": "dft", "known_error": "In our tests of r²SCAN on nine mostly stiff crystals without moments, the gap's dE/d ln V was on average 1.0 eV from the measured one and its dE/dP 7 meV per GPa, though a soft crystal's error per GPa can be many times that, and those tests say nothing of a magnet's slopes."}, "notes": ["The remaining notes are on the crystal's structure and ground state.", "r²SCAN can choose the wrong magnetic order, or give one to a crystal that really has none."], "caution": "Some of these results are doubtful; see the notes after them.", "structure": {"cell": {"a": 5.087, "c": 5.715}, "sites": [["Ba", "1a", 0, 0, 0], ["Mn", "1d", "1/3", "2/3", 0.5], ["Rh", "1f", "2/3", "1/3", 0.5], ["O", "6l", 0.0072, 0.3888, 0.6843]], "relaxed_in": "r²SCAN", "starting_structure": "a calculated one from the Alexandria database"}, "values": {"gap_slope_with_pressure_meV_per_GPa": -12.0, "gap_slope_with_log_volume_eV": 1.16, "least_direct_gap_slope_with_log_volume_eV": 0.77, "log_moment_slope_with_log_volume": 0.38, "hydrostatic_bulk_modulus_GPa": 96.2}, "ground_state": {"method": "r²SCAN", "program": "dft", "energy_above_hull_meV_per_atom": 92, "band_gap_eV": 0.07, "magnetic_order": "ferrimagnetic"}, "notes_on_the_results": {"notes": ["With 1% less and more volume (steps of 0.01 in ln V), and the shape and atoms relaxed, in the same magnetic order, the pressure changes by +0.98 and −0.94 GPa, which is a bulk modulus of 96.2 GPa. Each 1% of volume changes a by 0.20% and c by 0.60%.", "The r²SCAN gap changes by −12 meV when squeezed and by +11 meV when stretched, so dE/d ln V is 1.16 eV and dE/dP is −12.0 meV per GPa.", "The least direct gap changes by −8 meV when squeezed and by +7 meV when stretched, so its dE/d ln V is 0.77 eV and its dE/dP is −8.0 meV per GPa.", "The integral of the spin density's size, which is 0.60 μB per atom, changes by −0.38% when squeezed and by +0.37% when stretched, so d ln m/d ln V is 0.38.", "A slope of under 1 eV in the volume is within the method's error, so even its sign is unsure.", "The remaining notes are on the crystal's structure and ground state.", "Without a U, the gap in r²SCAN of a compound with moments on an open d shell can be several times too narrow.", "The ground state leaves out spin–orbit coupling, which is strong on Rh, and can change or remove the moments, and with them the order and any gap."]}, "run_times": {"this_property": ["r²SCAN relaxation in a fixed cell, 5 runs (9 atoms, 448 k-points, spin-polarised): from 14 s (1 step) to 18 s (4 steps) on 16 vCPUs (AMD EPYC), summing to 78 s.", "r²SCAN single point with band energies, 3 runs (9 atoms, 448 k-points, spin-polarised): from 17 s (bands at 236 k-points) to 21 s (bands at 149 k-points) on 16 vCPUs (AMD EPYC), summing to 57 s.", "Together these used 36 vCPU-minutes."]}}